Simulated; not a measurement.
{"formula": "La2CoCuGa", "space_group": "P2_1/m", "property": "Bader charges", "method": {"name": "r²SCAN, with Bader's analysis of the density", "program": "our DFT code", "known_error": "In our tests on over 100 crystals, our DFT code's and VASP's mean charges of an element differed by 0.01 e in the median, and by about 0.3 e at most, in perchlorates, where our DFT code's match a calculation with all the electrons."}, "notes": ["Sites are numbered by element in the order of the structure's list, and are given only where an element's atoms differ by 0.05 e or more.", "A Bader charge is not an oxidation state: in a salt it's usually smaller, and in an alloy it also counts how the atoms share the space.", "Our own script averages the atoms' charges, and gives any maximum of the density on a bond between two like atoms of a non-metal or metalloid to those atoms.", "Electrons between the atoms, as in an electride, count as an atom's unless the density has a maximum there.", "The remaining notes are on the crystal's structure and ground state.", "r²SCAN puts the magnetic metals Cr, Fe and Co too low in energy beside many of their compounds, so one that has been made can seem unstable, most of all where that element is among its competing phases.", "r²SCAN can give a metal moments that are too large, or that the real one lacks, and can choose the wrong order."], "structure": {"cell": {"a": 7.951, "b": 4.244, "c": 7.374, "beta": 112.71}, "sites": [["La", "2e", 0.1619, 0.25, 0.379], ["La", "2e", 0.2857, 0.25, 0.9252], ["Co", "2e", 0.9352, 0.25, 0.9439], ["Cu", "2e", 0.5862, 0.25, 0.3474], ["Ga", "2e", 0.5864, 0.25, 0.7087]], "relaxed_in": "r²SCAN", "starting_structure": "a calculated one from the Alexandria database"}, "values": {"mean_charges_e": {"La": 1.2, "Co": -0.86, "Cu": -0.98, "Ga": -0.55}, "charges_of_unlike_sites_e": {"La1": 1.17, "La2": 1.22}, "mean_basin_volumes_Å3": {"La": 26.0, "Co": 19.5, "Cu": 23.1, "Ga": 20.2}}, "ground_state": {"method": "r²SCAN", "program": "our DFT code", "energy_above_hull_meV_per_atom": 88, "magnetic_order": "antiferromagnetic"}, "run_times": {"this_property": ["Our DFT code, r²SCAN single point with Bader charges (20 atoms, 192 k-points, spin-polarised): 2.0 min on 16 vCPUs (AMD EPYC)."]}}